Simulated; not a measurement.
{"material": "A stack of MoS₂, WS₂ and MoS₂, from the bottom, stacked as AbA BcB CaC", "series": ["A stack of MoS₂, WS₂ and MoS₂, from the bottom: the stacking changes"], "method": "Plane-wave PAW DFT in VASP, with static nuclei and a dipole correction, for a free-standing stack. It's relaxed in r²SCAN+rVV10 at 380 eV and 12×12 k-points, and again in each of rev-vdW-DF2, optB86b-vdW and LDA, on that method's own lattice. The layers are strained to one lattice, at which their tensions cancel, so there is no moiré. HSE06-D3(BJ) gives single points on the r²SCAN+rVV10 structures, at 350 eV and 9×9 k-points. Levels are generalised Kohn–Sham ones, on the mesh and the lines of symmetry, or for HSE06 on its mesh and at the main method's edges and valleys. Spin–orbit coupling is left out unless it's named, and starts with spin were tried in r²SCAN+rVV10. Each layer's type of structure is assumed, and it may never have been made in that form. The stacking is chosen, and keeps its threefold symmetry. It needn't be the lowest. The FFT grids are set by hand, so that compared runs share them, and VASP warns wherever one is under its accurate size.", "definitions": "A stacking's letters are its planes' sites from the bottom, with capitals for the anions and a space between layers. Two layers are parallel if the sites run the same way from the first plane of each to its second. The binding energy is against the layers alone on the same lattice, per area of one interface, and a spacing is between the facing planes of atoms. The potential's step is the electrostatic potential in the vacuum above less that below, and so is positive where the dipole points up. An electron's vacuum level is that much higher below than above. The polarisation is the dipole per area, which is ε₀ times the step. The moved electrons are those that cross the middle of a gap as the layers are put together.", "known_errors": ["Against measurements, r²SCAN+rVV10's mean absolute error, as a share of their mean, is 16% for the steps of BN's and four dichalcogenides' parallel stacks of 2 to 6 layers (chiefly Wang et al., arXiv:2108.07659, and Cao et al., arXiv:2407.20303; 14 values, mostly too low; 18% in changes between like cases, with 13 of 16 the right way; mark met); 0.3% for hexagonal layers' lattice constants, against their bulk crystals' (11 values, mostly too high; 2.2% in changes between like cases, with 53 of 53 the right way; mark met); 1.6% for the distances between layers' middles, against their bulk crystals' (13 values, mostly too high; 3.4% in changes between like cases, with 67 of 67 the right way; mark met). The marks are our own, and were set beforehand.", "r²SCAN+rVV10's steps are 10% off measured ones in bilayers and 20% in thicker stacks, for BN and dichalcogenides. It puts MoS₂'s above those of WS₂, MoSe₂ and WSe₂, where the one study of all four puts it lowest.", "The LDA has no long-range dispersion. Its binding energies in an early sample of bilayers differ from r²SCAN+rVV10's by 34% (144 cases, mostly below, and 50% at worst).", "Band edges and gaps weren't checked against measurements. These methods' gaps, HSE06's included, are usually under a free layer's quasiparticle gap."], "layers": [{"layer": "MoS₂", "structure": "trigonal prismatic (H)", "r²SCAN+rVV10": {"own_lattice_constant_A": 3.171, "strain_percent": 0.02, "size_of_its_own_step_V": 0.0}}, {"layer": "WS₂", "structure": "trigonal prismatic (H)", "r²SCAN+rVV10": {"own_lattice_constant_A": 3.173, "strain_percent": -0.04, "size_of_its_own_step_V": 0.0}}], "each_layer_against_the_one_below": ["parallel", "parallel"], "lattice_constant_A": {"r²SCAN+rVV10": 3.172, "rev-vdW-DF2": 3.166, "optB86b-vdW": 3.164, "LDA": 3.124}, "binding_energy_meV_per_A2": {"r²SCAN+rVV10": 21.89, "LDA": 12.33}, "spacings_from_the_bottom_A": {"r²SCAN+rVV10": [3.119, 3.113], "rev-vdW-DF2": [3.039, 3.033], "optB86b-vdW": [3.056, 3.053], "LDA": [2.922, 2.914]}, "potential's_step_mV": {"r²SCAN+rVV10": -108.9, "rev-vdW-DF2": -123.3, "optB86b-vdW": -115.7, "LDA": -161.7, "HSE06-D3(BJ)": -99.0}, "methods_agree_on_its_sign": "yes", "polarisation_pC_per_m": {"r²SCAN+rVV10": -0.964, "rev-vdW-DF2": -1.092, "optB86b-vdW": -1.024, "LDA": -1.432, "HSE06-D3(BJ)": -0.877}, "electrons_moved_up_across_each_gap_1e12_per_cm2": {"r²SCAN+rVV10": [0.67, 2.71]}, "gap_eV": {"r²SCAN+rVV10": 1.037, "rev-vdW-DF2": 1.021, "rev-vdW-DF2 with spin–orbit coupling": 1.01, "optB86b-vdW": 1.052, "LDA": 0.966, "HSE06": 1.421}, "valence_and_conduction_edges_against_the_vacuum_above_eV": {"r²SCAN+rVV10": [-5.532, -4.495], "rev-vdW-DF2": [-5.563, -4.543], "rev-vdW-DF2 with spin–orbit coupling": [-5.557, -4.547], "optB86b-vdW": [-5.532, -4.48], "LDA": [-5.497, -4.531], "HSE06": [-5.742, -4.32]}, "their_places": {"r²SCAN+rVV10": ["Γ, with 14%, 64% and 22% on the layers from the bottom", "K, with 100%, 0% and 0% on the layers from the bottom"], "rev-vdW-DF2 with spin–orbit coupling": ["Γ, with 14%, 63% and 22% on the layers from the bottom", "K, with 100%, 0% and 0% on the layers from the bottom"], "HSE06": ["Γ, with 14%, 66% and 20% on the layers from the bottom", "K, with 100%, 0% and 0% on the layers from the bottom"]}, "r²SCAN+rVV10_structure": {"cell_A": [[2.747, -1.586, 0.0], [2.747, 1.586, 0.0], [0.0, 0.0, 30.0]], "fractional_positions": {"S": "0.0000 0.0000 0.2400; 0.0000 0.0000 0.3439; 0.3333 0.3333 0.4479; 0.3333 0.3333 0.5522; 0.6667 0.6667 0.6560; 0.6667 0.6667 0.7599", "Mo": "0.3333 0.3333 0.2920; 0.0000 0.0000 0.7080", "W": "0.6667 0.6667 0.5001"}}, "run_times": ["r²SCAN+rVV10 relaxation in VASP, 8 runs (3 atoms): 49 to 117 s each on 8 vCPUs (AMD EPYC, Intel Xeon).", "r²SCAN+rVV10 relaxation in VASP, 5 runs (3 to 9 atoms): 91 to 336 s each on 16 vCPUs (AMD EPYC, Intel Xeon).", "r²SCAN+rVV10 single point and bands in VASP (9 atoms): 260 s on 16 vCPUs (AMD EPYC).", "rev-vdW-DF2 relaxation in VASP, 11 runs (3 to 9 atoms): 27 to 243 s each on 8 vCPUs (AMD EPYC, Intel Xeon).", "rev-vdW-DF2 single point and bands in VASP (9 atoms): 148 s on 16 vCPUs (AMD EPYC).", "rev-vdW-DF2 single point and bands with spin–orbit coupling in VASP (9 atoms): 419 s on 32 vCPUs (AMD EPYC).", "optB86b-vdW relaxation in VASP, 11 runs (3 to 9 atoms): 33 to 148 s each on 8 vCPUs (AMD EPYC, Intel Xeon).", "optB86b-vdW single point and bands in VASP (9 atoms): 97 s on 16 vCPUs (AMD EPYC).", "LDA relaxation in VASP, 11 runs (3 to 9 atoms): 14 to 127 s each on 8 vCPUs (AMD EPYC, Intel Xeon).", "LDA single point and bands in VASP (9 atoms): 116 s on 16 vCPUs (AMD EPYC).", "r²SCAN+rVV10 single points with spin in VASP (9 atoms): 803 s on 16 vCPUs (AMD EPYC).", "r²SCAN+rVV10 single points of the layers, together and alone, in VASP (9 atoms): 282 s on 16 vCPUs (AMD EPYC).", "HSE06-D3(BJ) single point in VASP (9 atoms): 1,843 s on 32 vCPUs (AMD EPYC)."]}